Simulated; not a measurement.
{"formula": "Na2O2", "space_group": "P-62m", "property": "surface energy and band edges", "of": {"face": "(1 0 -1 1)", "terminations": ["Na, with Na at 0.46 Å and O at 0.55 Å beneath it as cut", "Na, with O at 0.09 Å and Na at 0.56 Å beneath it as cut"]}, "method": {"name": "r²SCAN on a slab", "program": "dft"}, "notes": ["The cut breaks 25.8 Na–O (2.29 to 2.44 Å) bonds per nm², for the two new faces together.", "The slab's two sides differ, so its energy and stress are their means, and any pair of numbers is in the order of the terminations.", "The slab is bare and stoichiometric. A learned potential (PET-OMat) chose its cut.", "The remaining notes are on the crystal's structure and ground state.", "The gap in r²SCAN is typically 20 to 30% too narrow, by our tests."], "caution": "Some of these results are doubtful; see the notes after them.", "values": {"mean_surface_energy_J_per_m2": null, "ionisation_energy_eV": null, "electron_affinity_eV": null}, "structure": {"cell": {"a": 6.156, "c": 4.435}, "sites": [["Na", "3f", 0.2999, 0, 0], ["Na", "3g", 0.6343, 0, 0.5], ["O", "2e", 0, 0, 0.3289], ["O", "4h", "1/3", "2/3", 0.1732]], "relaxed_in": "r²SCAN", "starting_structure": "a measured one from the Crystallography Open Database", "slab": {"atoms": 60, "thickness_A": 17.0, "surface_cell": {"a": 6.16, "b": 7.59, "gamma": 66.1}}}, "ground_state": {"method": "r²SCAN", "program": "dft", "energy_above_hull_meV_per_atom": 0, "magnetic_order": "none"}, "notes_on_the_results": {"notes": ["As cut, the slab has an electric field inside, from a polar cut or from charge that passes between its sides, and it wasn't relaxed. Another termination of this face needn't have one. Such a field tilts a slab's levels, and makes its energy depend on its thickness. So its figures are unreliable, and none is given as a value."], "on_the_method": {"known_error": "None applies, since it gives no value."}}, "run_times": {"this_property": ["The learned potential PET-OMat, first guess at the structure, which DFT may not use (12 atoms): 10 s on 4 vCPUs (AMD EPYC).", "The learned potential PET-OMat, screening and relaxations of candidate slabs, 3 runs (at most 128 atoms): from 67 s (1 face) to 9.3 min (12 faces) on 16 vCPUs (AMD EPYC), summing to 13 min.", "r²SCAN single point, 8 runs: from 21 s (72 atoms, 6 k-points, cell with vacuum) to 1.7 min (60 atoms, 72 k-points, cell with vacuum) on 16 vCPUs (AMD EPYC), summing to 6.0 min.", "r²SCAN single point, 9 runs: from 8 s (12 atoms, 80 k-points) to 2.2 min (12 atoms, 1,440 k-points) on 4 vCPUs (AMD EPYC), summing to 5.0 min.", "r²SCAN relaxation in a fixed cell, 6 runs (cell with vacuum): from 8 s (24 atoms, 12 k-points, 5 steps) to 85 s (120 atoms, 8 k-points, 5 steps) on 16 vCPUs (AMD EPYC), summing to 3.3 min.", "r²SCAN single point with band energies, 3 runs (cell with vacuum): from 32 s (36 atoms, 20 k-points, bands at 26 k-points) to 2.1 min (120 atoms, 15 k-points, bands at 14 k-points) on 16 vCPUs, summing to 3.6 min.", "r²SCAN single point with band energies (12 atoms, 80 k-points, bands at 1 k-point): 6 s on 4 vCPUs (AMD EPYC).", "HSE06 single point with band energies (12 atoms, 80 k-points, bands at 1 k-point): 11 s on 16 vCPUs (AMD EPYC).", "HSE06 single point, 3 runs (6 k-points, cell with vacuum): from 21 s (24 atoms) to 2.7 min (72 atoms) on 16 vCPUs (AMD EPYC), summing to 4.0 min.", "Together these used 8.4 vCPU-hours.", "These runs were for 4 cuts of its faces together."]}}